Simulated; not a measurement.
{"formula": "ErBi2O4I", "space_group": "P4/mmm", "property": "infrared spectrum", "method": {"name": "r²SCAN, from the harmonic vibrations at Γ and the Born charges", "program": "our DFT code", "known_error": "In our tests of r²SCAN on 200 measured infrared and Raman lines of 41 crystals, half of the frequencies were within 1.6% and nine in ten within 7%, soft ones worst, but no intensity was compared with a measurement; none of those tests used our PAW files with 4f in the core."}, "notes": ["By symmetry, the optical modes are 2A1g + B1g + 3Eg, seen in Raman spectra alone; 3A2u + 4Eu, seen in infrared spectra alone; and B2u, seen in neither.", "Only a few kinds of bond are examined in naming a mode's motion, so it may also stretch others.", "The lines are at their harmonic, transverse frequencies. Stability away from Γ wasn't calculated. Intensities are areas, averaged over directions and for a mole of the formula as it's written. A relative one has the largest as 100, and is null where symmetry forbids the line. Brackets give the direction of the field that is absorbed. Only the main shares of the kinetic energy are given.", "The values leave out spin–orbit coupling.", "The remaining notes are on the crystal's structure and ground state.", "Er is calculated as trivalent, with its 4f electrons held in the core, so their moment and levels are left out. Its PAW file is pslibrary's, regenerated with an added f projector that was set by agreement with VASP.", "The gap in r²SCAN is typically 20 to 30% too narrow, by our tests.", "With spin–orbit coupling a gap in r²SCAN is usually too narrow, so it needn't be nearer the real one than the gap without.", "The ground state's values with spin–orbit coupling are our DFT code's without it, plus the changes that VASP finds in r²SCAN, since our DFT code can't add it with our PAW files that hold 4f electrons in the core."], "caution": "The crystal's structure or ground state is in some doubt; see the notes after the results.", "structure": {"cell": {"a": 3.889, "c": 9.667}, "sites": [["Er", "1a", 0, 0, 0], ["Bi", "2h", 0.5, 0.5, 0.2532], ["O", "4i", 0, 0.5, 0.1394], ["I", "1b", 0, 0, 0.5]], "relaxed_in": "r²SCAN", "starting_structure": "a measured one from the Crystallography Open Database"}, "values": {"infrared_active_lines": 7, "strongest_line_cm-1": 257, "its_intensity_km_per_mol": 4628, "total_intensity_km_per_mol": 7464, "highest_polar_longitudinal_frequency_cm-1": 526, "lines": [{"frequency_cm-1": 58, "symmetry": "Eu (⊥ c)", "relative_intensity": 3, "raman_active": false, "kinetic_energy": "I 83%"}, {"frequency_cm-1": 58, "symmetry": "Eg", "relative_intensity": null, "raman_active": true, "kinetic_energy": "Bi 95%"}, {"frequency_cm-1": 67, "symmetry": "A2u (∥ c)", "relative_intensity": 2, "raman_active": false, "kinetic_energy": "I 81%"}, {"frequency_cm-1": 103, "symmetry": "Eu (⊥ c)", "relative_intensity": 1, "raman_active": false, "kinetic_energy": "Er 69%, Bi 30%"}, {"frequency_cm-1": 124, "symmetry": "A1g", "relative_intensity": null, "raman_active": true, "kinetic_energy": "Bi 96%"}, {"frequency_cm-1": 188, "symmetry": "A2u (∥ c)", "relative_intensity": 0, "raman_active": false, "kinetic_energy": "Er 65%, Bi 34%"}, {"frequency_cm-1": 257, "symmetry": "Eu (⊥ c)", "relative_intensity": 100, "raman_active": false, "kinetic_energy": "O 91%", "motion": "stretches Er–O"}, {"frequency_cm-1": 265, "symmetry": "Eg", "relative_intensity": null, "raman_active": true, "kinetic_energy": "O 96%", "motion": "stretches Bi–O and Er–O"}, {"frequency_cm-1": 301, "symmetry": "B2u", "relative_intensity": null, "raman_active": false, "kinetic_energy": "O 100%", "motion": "stretches Er–O and Bi–O"}, {"frequency_cm-1": 400, "symmetry": "A2u (∥ c)", "relative_intensity": 35, "raman_active": false, "kinetic_energy": "O 92%", "motion": "stretches Er–O and Bi–O"}, {"frequency_cm-1": 439, "symmetry": "B1g", "relative_intensity": null, "raman_active": true, "kinetic_energy": "O 100%", "motion": "stretches Er–O and Bi–O"}, {"frequency_cm-1": 456, "symmetry": "Eg", "relative_intensity": null, "raman_active": true, "kinetic_energy": "O 100%", "motion": "stretches Bi–O and Er–O"}, {"frequency_cm-1": 457, "symmetry": "Eu (⊥ c)", "relative_intensity": 19, "raman_active": false, "kinetic_energy": "O 100%", "motion": "stretches Bi–O"}, {"frequency_cm-1": 544, "symmetry": "A1g", "relative_intensity": null, "raman_active": true, "kinetic_energy": "O 96%", "motion": "stretches Er–O and Bi–O"}]}, "ground_state": {"method": "r²SCAN", "program": "our DFT code", "energy_above_hull_meV_per_atom": 0, "magnetic_order_without_4f_moments": "none"}, "notes_on_the_results": {"notes": ["The Born charges, as means over directions and each element's atoms, are 4.34 for Er, 4.47 for Bi, −2.86 for O and −1.83 for I. A line's dipole needn't follow from the mean Born charges, since their principal values run from 3.69 to 5.63 for Er, from 3.01 to 5.20 for Bi and from −3.97 to −2.19 for O.", "The remaining notes are on the crystal's structure and ground state.", "The ground state's band edges weren't searched for again with spin–orbit coupling, so its gap with that may be too wide."]}, "run_times": {"this_property": ["Our DFT code, r²SCAN DFPT Γ-point phonons, permittivity and Born charges with their ground state (8 atoms, 100 k-points, 400-point k-mesh for the field's response in a reduced basis, 864-point k-mesh for the sum of the electric susceptibility): 94 s on 16 vCPUs (AMD EPYC)."]}}